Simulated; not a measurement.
{"formula": "BaLaCo2O6", "space_group": "P4/mmm", "property": "electric field gradients and quadrupole couplings", "method": {"name": "r²SCAN+U (U = 2.3 eV on Co)", "program": "dft", "known_error": "In our tests on 74 crystals, none a known magnet or with a U, 83 quadrupole couplings lay typically 10% from the measured ones, but small ones can be far off, and in four salts with nearly degenerate d orbitals Fe's Mössbauer splittings were mostly 1.6 to 3 times too large."}, "notes": ["The gradients are for atoms at rest. Vzz is the tensor's principal value of largest size. A coupling is the size of eQVzz/h, for the isotope's tabulated quadrupole moment Q (Stone, IAEA, INDC(NDS)-0833, 2021). A site's number counts its element's sites in the structure's order.", "The gradients are those of the magnetic state, whose order, uneven filling of the orbitals or slight distortion can give a site a gradient or an asymmetry that the structure's symmetry forbids. Where it makes a site's atoms differ, the largest is given. An NQR line leaves out the hyperfine field of that order, which would split it.", "The remaining notes are on the crystal's structure and ground state.", "r²SCAN+U can choose the wrong magnetic order, or give one to a crystal that really has none."], "caution": "Some of these results are doubtful; see the notes after them.", "structure": {"cell": {"a": 3.953, "c": 7.661}, "sites": [["Ba", "1a", 0, 0, 0], ["La", "1b", 0, 0, 0.5], ["Co", "2h", 0.5, 0.5, 0.2508], ["O", "1c", 0.5, 0.5, 0], ["O", "1d", 0.5, 0.5, 0.5], ["O", "4i", 0, 0.5, 0.2689]], "relaxed_in": "r²SCAN+U (U = 2.3 eV on Co)", "starting_structure": "a calculated one from the Materials Project"}, "values": {"sites": {"Ba": {"Vzz_1e21_V_per_m2": -0.4, "asymmetry": 0.0, "isotope": "137Ba", "quadrupole_coupling_size_MHz": 2.29, "highest_NQR_line_MHz": 1.15}, "La": {"Vzz_1e21_V_per_m2": -3.58, "asymmetry": 0.0, "isotope": "139La", "quadrupole_coupling_size_MHz": 17.8, "highest_NQR_line_MHz": 3.82}, "Co": {"Vzz_1e21_V_per_m2": 14.3, "asymmetry": 0.0, "Vzz_axis": "along c (towards a neighbouring O)", "isotope": "59Co", "quadrupole_coupling_size_MHz": 145, "highest_NQR_line_MHz": 31.1}, "O1": {"Vzz_1e21_V_per_m2": 9.08, "asymmetry": 0.0, "isotope": "17O", "quadrupole_coupling_size_MHz": 5.62, "highest_NQR_line_MHz": 1.69}, "O2": {"Vzz_1e21_V_per_m2": 9.51, "asymmetry": 0.0, "isotope": "17O", "quadrupole_coupling_size_MHz": 5.89, "highest_NQR_line_MHz": 1.77}, "O3": {"Vzz_1e21_V_per_m2": 11.0, "asymmetry": 0.3, "isotope": "17O", "quadrupole_coupling_size_MHz": 6.83, "highest_NQR_line_MHz": 2.02}}}, "ground_state": {"method": "r²SCAN+U", "program": "dft", "energy_above_hull_meV_per_atom": 69, "magnetic_order": "antiferromagnetic"}, "notes_on_the_results": {"notes": ["By Löwdin's projections, Co's d orbitals hold 6.90 electrons, and dxy + dx²−y² − (dxz + dyz)/2 − dz² is +0.56, with z along the axis of Vzz. These counts move charge from anions to cations, so they compare only between sites with like neighbours, and to about 0.03 electron. A positive imbalance makes Vzz more positive, but uneven p orbitals, which aren't counted, often outweigh it.", "At Ba, La, O1, O2 and O3, a coarser mesh of k-points may change the gradient by up to a quarter, or by 0.04 × 10²¹ V/m² where it is small.", "The remaining notes are on the crystal's structure and ground state.", "Learned potentials relaxed some other structures of this formula and put them higher, and DFT didn't calculate them, so one may still be lower.", "The electrons with a U may settle in several states, and this is the lowest that a search found in this cell.", "The crystal comes out as a metal with its U, which suits insulators: a U favours moments, and an order of charges or orbitals that would open a gap can be missed."]}, "run_times": {"this_property": ["r²SCAN+U single point with electric field gradients, 2 runs (10 atoms, spin-polarised): 71 s (1,536 k-points) and 94 s (3,388 k-points) on 16 vCPUs (Intel Xeon).", "r²SCAN+U single point (10 atoms, 800 k-points, spin-polarised): 35 s on 16 vCPUs (Intel Xeon).", "Together these used 53 vCPU-minutes."]}}